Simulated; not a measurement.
{"formula": "RuC4O4F6", "space_group": "P-1", "property": "dielectric response", "method": {"name": "r²SCAN+rVV10 finite displacements for the vibrations and the Born charges, by forces and Berry phases, and HSE06 perturbation theory for the electronic permittivity, at 0 K, in its magnetic order", "program": "dft", "known_error": "In our tests of this method on magnetic insulators in which HSE06 gave a value, most of them with a U, the electronic permittivity was typically 5% from the measured one (12 crystals, whose mean errors reached 10%), and the static one typically 7% (15, many measured at room temperature, whose mean errors reached 21%), but no tested crystal was made of layers or chains or had a moment on a 4d or 5d metal."}, "notes": ["Perturbation theory here doesn't take r²SCAN with spin, so the electronic permittivity is HSE06's, on the same structure.", "The indices and the reflectance, at normal incidence, hold well below the gap and above the vibrations, and the polarisability is by Clausius and Mossotti's relation. A single permittivity is a mean over directions, and the single index and the reflectance follow from the mean electronic permittivity. The principal indices are listed lowest first, and the birefringence is their spread.", "Tensors have x along a and y in the plane of a and b, and a Born tensor is that of the atom at its site's listed position, with a row for each direction of the field. An element's sites are numbered in the structure's order.", "The listed frequencies are harmonic, at Γ and transverse, with each degenerate set given once. Stability away from Γ wasn't calculated.", "The remaining notes are on the crystal's structure and ground state.", "Without a U, the gap in r²SCAN+rVV10 of a compound with moments on an open d shell can be several times too narrow.", "r²SCAN+rVV10 can choose the wrong magnetic order, or give one to a crystal that really has none."], "caution": "Some of these results are doubtful; see the notes after them.", "values": {"static_permittivity": 2.95, "electronic_permittivity": 2.39, "ionic_permittivity": 0.56, "refractive_index": 1.54, "principal_refractive_indices": [1.503, 1.516, 1.613], "birefringence": 0.11, "reflectance_below_the_gap": 0.046, "electronic_polarisability_Å3_per_formula_unit": 13.8, "static_permittivity_tensor": [[3.24, -0.01, 0.03], [-0.01, 2.83, 0.01], [0.03, 0.01, 2.77]], "electronic_permittivity_tensor": [[2.6, -0.01, 0.04], [-0.01, 2.3, 0], [0.04, 0, 2.26]], "born_charges_e": [{"site": "Ru", "mean": 1.57, "tensor": [[2.02, 0.23, -0.19], [0.14, 1.48, 0.15], [-0.12, 0.17, 1.22]]}, {"site": "C1", "mean": 0.92, "tensor": [[1.15, -0.23, 0.43], [-0.24, 1.02, 0.12], [0.46, 0.08, 0.6]]}, {"site": "C2", "mean": 2.24, "tensor": [[1.93, -0.01, -0.05], [-0.07, 2.59, -0.15], [0, -0.03, 2.18]]}, {"site": "C3", "mean": 1.05, "tensor": [[1.7, -0.51, 0.83], [-0.18, 0.49, -0.3], [0.26, -0.35, 0.97]]}, {"site": "C4", "mean": 2.25, "tensor": [[2.16, -0.04, 0.04], [0.03, 2.03, -0.02], [-0.1, 0, 2.54]]}, {"site": "O1", "mean": -0.89, "tensor": [[-1.57, 0.03, 0.06], [0.04, -0.33, 0.26], [0.01, 0.28, -0.78]]}, {"site": "O2", "mean": -0.83, "tensor": [[-0.75, 0.25, -0.24], [0.24, -1.27, -0.3], [-0.24, -0.26, -0.48]]}, {"site": "O3", "mean": -0.81, "tensor": [[-0.8, -0.04, -0.34], [-0.01, -1.1, -0.32], [-0.34, -0.38, -0.53]]}, {"site": "O4", "mean": -1.13, "tensor": [[-1.91, 0.25, -0.53], [0.06, -0.37, 0.45], [-0.07, 0.48, -1.1]]}, {"site": "F1", "mean": -0.68, "tensor": [[-0.97, -0.28, -0.04], [-0.34, -0.7, -0.08], [-0.01, -0.06, -0.38]]}, {"site": "F2", "mean": -0.74, "tensor": [[-0.38, 0, 0.26], [-0.02, -0.63, -0.09], [0.23, -0.13, -1.21]]}, {"site": "F3", "mean": -0.77, "tensor": [[-0.49, 0.28, -0.14], [0.4, -1.26, 0.32], [-0.19, 0.25, -0.57]]}, {"site": "F4", "mean": -0.7, "tensor": [[-0.62, 0.16, -0.32], [0.11, -0.45, 0.25], [-0.27, 0.32, -1.03]]}, {"site": "F5", "mean": -0.75, "tensor": [[-0.75, 0.29, 0.3], [0.27, -0.68, -0.19], [0.4, -0.27, -0.83]]}, {"site": "F6", "mean": -0.72, "tensor": [[-0.71, -0.38, -0.07], [-0.4, -0.85, -0.1], [-0.04, -0.1, -0.62]]}], "infrared_active_frequencies_cm-1": [55, 61, 72, 81, 98, 107, 107, 165, 176, 199, 205, 239, 251, 256, 342, 347, 372, 386, 511, 514, 516, 519, 525, 537, 637, 640, 732, 736, 756, 767, 863, 871, 1114, 1127, 1175, 1179, 1199, 1226, 1441, 1454, 1616, 1638], "permittivity_that_each_adds": [0.0, 0.02, 0.0, 0.0, 0.02, 0.01, 0.0, 0.02, 0.02, 0.01, 0.0, 0.02, 0.02, 0.01, 0.0, 0.01, 0.0, 0.03, 0.01, 0.01, 0.01, 0.0, 0.01, 0.01, 0.0, 0.0, 0.02, 0.02, 0.0, 0.0, 0.01, 0.01, 0.04, 0.05, 0.03, 0.03, 0.03, 0.03, 0.0, 0.0, 0.0, 0.03], "other_optical_frequencies_cm-1": [36, 56, 64, 84, 90, 114, 133, 148, 162, 163, 183, 198, 201, 206, 278, 284, 290, 312, 356, 358, 368, 505, 508, 516, 523, 528, 536, 633, 634, 740, 746, 758, 770, 875, 888, 1144, 1156, 1166, 1180, 1205, 1234, 1440, 1456, 1585, 1603], "highest_polar_longitudinal_frequency_cm-1": 1668}, "structure": {"cell": {"a": 5.248, "b": 8.659, "c": 8.179, "alpha": 86.96, "beta": 80.61, "gamma": 85.16}, "sites": [["Ru", "2i", 0.1741, 0.4637, 0.0618], ["C", "2i", 0.0431, 0.2309, 0.8628], ["C", "2i", 0.0551, 0.0721, 0.7843], ["C", "2i", 0.299, 0.6242, 0.7425], ["C", "2i", 0.4776, 0.7018, 0.599], ["O", "2i", 0.0624, 0.6303, 0.7385], ["O", "2i", 0.1377, 0.674, 0.1704], ["O", "2i", 0.2119, 0.2527, 0.9498], ["O", "2i", 0.4101, 0.562, 0.8593], ["F", "2i", 0.1813, 0.9731, 0.2125], ["F", "2i", 0.1711, 0.0815, 0.626], ["F", "2i", 0.1913, 0.9631, 0.864], ["F", "2i", 0.348, 0.7602, 0.4811], ["F", "2i", 0.3319, 0.4007, 0.4682], ["F", "2i", 0.4118, 0.1855, 0.3403]], "relaxed_in": "r²SCAN+rVV10", "starting_structure": "a measured one from the Crystallography Open Database"}, "ground_state": {"method": "r²SCAN+rVV10", "program": "dft", "energy_above_hull_meV_per_atom": 134, "magnetic_order": "ferromagnetic", "kind_of_order_is_decided_in_this_method": false}, "notes_on_the_results": {"notes": ["Of the 0.56 that the ions add to the mean permittivity, 0.05 comes from the vibration at 1127 cm⁻¹ (kinetic energy 76% C and 22% F). The polar vibrations' mean frequency, weighted by what each adds and taken over inverse squares, is 300 cm⁻¹. That leaves out those under 98 cm⁻¹, which together add only 0.02.", "The lowest optical vibration's kinetic energy is 80% F and 11% C, and the highest one's 70% C and 29% O.", "Where the gap without exact exchange is narrow or closed, as it is here, HSE06's electronic permittivity can be far off.", "The structure's symmetry forbids piezoelectricity.", "For comparison, the crystal was relaxed again and calculated wholly in PBEsol, with a U of 3.5 eV on Ru, without dispersion forces. Its volume there is 31.6% larger, and its space group is P1. Its gap on the k-mesh is then 1.84 eV. That gives a mean electronic permittivity of 2.11 and a static one of 2.51, with the lowest vibration at 17 cm⁻¹. That relaxation, and any run in PBEsol with phonons or Berry phases, count in this record's times, but not in its values.", "The remaining notes are on the crystal's structure and ground state.", "The crystal's relaxation moved far from the starting structure.", "Its volume ends 9% smaller and its cell's c ends 10% shorter than in the measured structure from which it began. The calculation leaves out thermal and zero-point expansion.", "The magnetic order is undecided, since the lowest states are too close to rank with confidence.", "The ground state leaves out spin–orbit coupling, which is strong on Ru, and can change or remove the moments, and with them the order and any gap."]}, "run_times": {"this_property": ["r²SCAN+rVV10 finite-difference Γ-point phonons with their ground state (30 atoms, 60 k-points, spin-polarised): 25 min on 16 vCPUs (AMD EPYC).", "r²SCAN+rVV10 single point with Berry-phase polarisation, 91 runs (30 atoms, 175 k-points, spin-polarised): 40 to 93 s each on 16 vCPUs (AMD EPYC), summing to 1.9 h.", "HSE06 single point (30 atoms, 32 k-points, spin-polarised): 61 s on 16 vCPUs (AMD EPYC).", "HSE06 DFPT permittivity and Born charges with their ground state (30 atoms, 32 k-points, further k-points of its own for the field's response, spin-polarised): 18 min on 32 vCPUs (AMD EPYC).", "PBEsol+U single point, 4 runs (30 atoms, spin-polarised): from 9 s to 20 s (both of those: 32 k-points) on 16 vCPUs (AMD EPYC), summing to 64 s.", "PBEsol+U search for the lowest filling of the orbitals, 2 runs (30 atoms, 8 k-points, spin-polarised, light settings): 5.0 to 7.0 min each on 4 vCPUs (AMD EPYC).", "PBEsol+U relaxation, 4 runs (30 atoms, spin-polarised): from 21 s (24 k-points, 2 steps) to 2.1 min (32 k-points, 16 steps) on 16 vCPUs (AMD EPYC), summing to 3.8 min.", "PBEsol+U single point with band energies, 2 runs (30 atoms, 84 k-points, spin-polarised): 78 s (bands at 52 k-points) and 99 s (bands at 111 k-points) on 16 vCPUs (AMD EPYC).", "PBEsol+U DFPT Γ-point phonons, permittivity and Born charges with their ground state (30 atoms, 36 k-points, 96-point k-mesh for the field's response in a reduced basis, spin-polarised): 2.0 h on 16 vCPUs (AMD EPYC).", "Together these used 82 vCPU-hours."]}}